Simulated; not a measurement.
{"formula": "Mg3In6Sn2", "space_group": "P1", "property": "plasma frequency and Fermi velocity", "method": {"name": "r²SCAN", "program": "The DFT code and BoltzTraP2 26.3.1", "known_error": "In our tests on 28 metals, its plasma frequencies missed the measured ones by 13% in the median and were mostly too high, most of all in the magnets Fe and FeSn, at 1.7 and 2.6 times the measured."}, "notes": ["BoltzTraP2 interpolated the bands from 9130 irreducible k-points. The sums over the Fermi surface are at 300 K, without spin–orbit coupling. The plasma frequency is Drude's, unscreened. All electrons are taken to have one mean free path λ, which isn't calculated. Correlations that make electrons heavier are left out.", "The remaining notes are on the crystal's structure and ground state.", "r²SCAN puts grey tin, the reference for Sn, about 0.1 eV per atom too far below white tin, the metal (against the real difference in Mehl et al., arXiv:2010.07168). So a metal's formation energy can be about 0.1 eV too high for each Sn atom, as our fit to measured intermetallics also finds, with a wide scatter. That changes its energy above the hull only where elemental Sn is a competing phase."], "caution": "The crystal's structure or ground state is in some doubt; see the notes after the results.", "values": {"plasma_frequency_eV": 5.79, "rms_fermi_velocity_1e5_m_per_s": 8.78, "resistivity_times_mean_free_path_1e-16_ohm_m2": 13.7, "lowest_plasma_frequency_eV": 5.11, "highest_plasma_frequency_eV": 6.41, "resistivity_times_mean_free_path_along_best_axis_1e-16_ohm_m2": 11.6, "resistivity_times_mean_free_path_along_worst_axis_1e-16_ohm_m2": 16.5}, "structure": {"cell": {"a": 6.214, "b": 7.001, "c": 8.249, "alpha": 84.05, "beta": 108.17, "gamma": 125.09}, "sites": [["Mg", "1a", 0, 0, 0], ["Mg", "1a", 0.1871, 0.1793, 0.6742], ["Mg", "1a", 0.8015, 0.842, 0.3212], ["In", "1a", 0.2774, 0.8141, 0.6077], ["In", "1a", 0.306, 0.333, 0.3333], ["In", "1a", 0.5557, 0.474, 0.0187], ["In", "1a", 0.686, 0.677, 0.6646], ["In", "1a", 0.7579, 0.2495, 0.4114], ["In", "1a", 0.9706, 0.4196, 0.8346], ["Sn", "1a", 0.1781, 0.6982, 0.2321], ["Sn", "1a", 0.5103, 0.0083, -0.0137]], "relaxed_in": "r²SCAN", "starting_structure": "a calculated one from the Alexandria database"}, "ground_state": {"method": "r²SCAN", "program": "dft", "energy_above_hull_meV_per_atom": 102, "magnetic_order": "none"}, "notes_on_the_results": {"notes": ["The plasma frequency is 6.41 eV at 19° from a, 5.78 at 15° from [01−1] and 5.11 at 28° from the normal to the ac plane, with a root mean square of 5.79. On their own k-mesh, these sums have 0.42 states per eV and atom at the Fermi level.", "The resistivity times λ is 11.6 × 10⁻¹⁶ Ω m² at 19° from a, 13.8 at 18° from the normal to the ab plane and 16.5 at 23° from b, with a harmonic mean of 13.7.", "The remaining notes are on the crystal's structure and ground state.", "The crystal's relaxation moved far from the starting structure."]}, "run_times": {"this_property": ["r²SCAN single point with band energies, 13 runs (11 atoms, 196 k-points): from 28 s (bands at 141 k-points) to 2.3 min (bands at 2,282 k-points) on 16 vCPUs, summing to 16 min.", "BoltzTraP2, band interpolation and Boltzmann transport, 3 runs (11 atoms, 7 bands): from 9 s (141 irreducible k-points) to 18 s (1,126 irreducible k-points) on 4 vCPUs (AMD EPYC), summing to 40 s.", "BoltzTraP2, band interpolation and Boltzmann transport, 2 runs (11 atoms, 7 bands): 38 s (3,236 irreducible k-points) and 3.9 min (9,130 irreducible k-points) on 32 vCPUs (AMD EPYC).", "Together these used 6.7 vCPU-hours."]}}